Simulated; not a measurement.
{"formula": "Gd2O3", "space_group": "P-3m1", "property": "magnetocrystalline anisotropy and orbital moments", "method": {"name": "r²SCAN with spin–orbit coupling, in the projected form, by second variation, and then self-consistently", "program": "dft", "known_error": "On insulators of Gd and Eu in our tests, the results that passed our checks missed the measured anisotropy by up to 0.4 meV for each such atom. r²SCAN has no unique form for spins that can tilt. On 60 random magnets with small cells, in the DFT code but with older PAW data and coarser k-meshes, the spin–orbit part in its multicollinear form, which we trust less, differed from the projected form's by a median of 21%, and had the other sign for 6."}, "notes": ["A half-filled f shell has next to no orbital moment, so its own anisotropy is small. In our tests on gadolinium and on compounds of it and of europium, the results that passed our checks missed the measured anisotropy by up to 0.4 meV for each such atom in insulators, in r²SCAN, and by up to 1.8 in metals, in PBEsol.", "The anisotropy is for 0 K, and includes the dipolar energy. We haven't tested the orbital moments against measurements.", "The remaining notes are on the crystal's structure and ground state.", "A real form can lie above another if it is made at high pressure or temperature. DFT can also misrank two forms, as r²SCAN puts rutile above anatase, and hcp Co above bcc.", "The gap in r²SCAN is typically 20 to 30% too narrow, by our tests.", "r²SCAN can choose the wrong magnetic order, or give one to a crystal that really has none."], "caution": "The crystal's structure or ground state is in some doubt; see the notes after the results.", "structure": {"cell": {"a": 3.726, "c": 5.903}, "sites": [["Gd", "2d", "1/3", "2/3", 0.2481], ["O", "1a", 0, 0, 0], ["O", "2d", "1/3", "2/3", 0.6458]], "relaxed_in": "r²SCAN", "starting_structure": "a calculated one from the Materials Project"}, "values": {"anisotropy_constant_MJ_per_m3": 0.094, "anisotropy_energy_meV_per_magnetic_atom": 0.021, "easy_axis": "a", "hard_axis": "[0.50 1 −0.30]", "direction_is_clear_of_the_known_error": false, "orbital_moments_μB": {"spins along a": {"Gd": 0.015}, "spins along [122]": {"Gd": 0.015}}}, "ground_state": {"method": "r²SCAN", "program": "dft", "energy_above_hull_meV_per_atom": 30, "magnetic_order": "antiferromagnetic"}, "notes_on_the_results": {"notes": ["In the calculated order, spins are opposed in 1/3 of the Gd–Gd pairs at 3.63 Å and in 2/3 at 3.67 Å. The real crystal's pattern can be another.", "Spin–orbit coupling is added to the collinear state by second variation, and then self-consistently. In r²SCAN the spin moments within atomic spheres are Gd ±6.83 μB. Without spin–orbit coupling, and on a rough k-mesh, the gap is about 4.3 eV. With the coupling, the narrowest in the self-consistent runs is 4.32 eV.", "The easiest direction comes out as a. Spins along [122] cost 0.0207 meV per magnetic atom more, and along [0.50 1 −0.30], the hardest, 0.3131. The barrier between the first two is K = 0.094 MJ/m³. K is less than semilocal functionals can miss by for half-filled f shells, so which direction is easier isn't settled. The order has less symmetry than the crystal, and this is for the domain whose spins are reversed by the shortest step along [110] and kept by that along a.", "In meV per magnetic atom, the energy along [122] less that along a is made of +0.0134 from spin–orbit coupling in second variation, +0.0026 from making it self-consistent and +0.0047 from the dipolar fields between the atoms (without a sample's shape). Half the change in each element's spin–orbit energy is Gd +0.0288, O −0.0029. That splits what two elements cause together equally between them, and would add up to the first part if second order were exact. Here the shares add up to +0.0259, which is far from it, so they are at best a rough guide to which element causes the anisotropy.", "Orbital moments are means over a site's atoms, projected on orthogonalised (Löwdin) atomic orbitals, in second variation, and positive where parallel to the atom's spin.", "The dipolar part is summed over the spin density of the run without spin–orbit coupling. It leaves out each atom's field on itself, taking an atom to be all the points that lie nearest to it. With touching spheres as the atoms, it would be +0.0025 meV per magnetic atom, in place of +0.0047.", "In its projected form, r²SCAN sees the spin density only along the direction that is being tested, so a tilt of the spins away from that direction has no exchange field.", "The finest k-mesh has 576 points, with a smearing of 0.05 eV. The directions are compared by their free energies at that smearing. The PAW data and the cutoff, of 594 eV, are the defaults of the DFT code.", "The remaining notes are on the crystal's structure and ground state.", "The crystal lies 30 meV per atom above another structure of this formula, a measured one (COD 4004084) in space group Ia-3."]}, "run_times": {"this_property": ["r²SCAN single point (10 atoms, 72 k-points, spin-polarised): 4 s on 16 vCPUs (Intel Xeon).", "NumPy and SciPy, dipolar sum over the spin density: 1 s on 16 vCPUs (Intel Xeon).", "r²SCAN single point with force-theorem magnetic anisotropy, continued from the converged state (10 atoms, 72 k-points, 576-point k-mesh for the non-self-consistent bands, spin-polarised): 35 s on 16 vCPUs (Intel Xeon).", "r²SCAN+SOC single point, 4 runs (10 atoms, 576 k-points, non-collinear): 71 to 80 s each on 16 vCPUs (Intel Xeon), summing to 5.0 min.", "Together these used 91 vCPU-minutes."]}}